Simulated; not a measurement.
{"formula": "TlAuI6", "space_group": "P-1", "property": "band gap", "method": {"name": "HSE06, without phonons or spin–orbit coupling, but for the values that name the coupling", "program": "dft", "known_error": "In our one test on a compound with trivalent Cu, Ag or Au, the mixed-valent AgO, HSE06's gap was a few tenths of an eV narrower than the measured one, though it often overstates other metals' gaps between d levels."}, "notes": ["The change that spin–orbit coupling makes to the gap is from HSE06 made self-consistent with it.", "In our tests on five halides of Tl or Pb, HSE06's gap with the coupling was 0.4 to 1.0 eV narrower than the measured one.", "Coordinates of k are in the reciprocal axes of the conventional cell."], "caution": "The crystal's structure or ground state is in some doubt; see the notes after the results.", "structure": {"cell": {"a": 4.772, "b": 8.829, "c": 7.876, "alpha": 91.54, "beta": 105.73, "gamma": 92.76}, "sites": [["Tl", "1a", 0, 0, 0], ["Au", "1e", 0.5, 0.5, 0], ["I", "2i", 0.2139, 0.112, 0.5906], ["I", "2i", 0.2595, 0.6294, 0.2311], ["I", "2i", 0.4156, 0.7444, 0.8093]], "relaxed_in": "r²SCAN+rVV10", "starting_structure": "a guess, made by putting other elements into another crystal's structure, and relaxing or resizing it with learned potentials"}, "values": {"band_gap_eV": 1.22, "gap_type": "indirect", "valence_top_at": "zone-boundary point k = (0.5, −0.5, 0)", "conduction_bottom_at": "zone-boundary point k = (0, 0.5, −0.5)", "least_direct_gap_eV": 1.4, "least_direct_gap_at": "zone-boundary point k = (0, 0.5, −0.5)", "band_gap_with_spin_orbit_eV": 1.1, "least_direct_gap_with_spin_orbit_eV": 1.3}, "ground_state": {"method": "r²SCAN+rVV10", "program": "dft", "energy_above_hull_meV_per_atom": 14, "band_gap_eV": 0.73, "band_gap_with_spin_orbit_eV": 0.64, "magnetic_order": "none"}, "notes_on_the_results": {"notes": ["In hindsight, the test on AgO probably shows no error of HSE06's.", "The remaining notes are on the crystal's structure and ground state.", "Learned potentials relaxed some other structures of this formula and put them higher, and DFT didn't calculate them, so one may still be lower."]}, "run_times": {"this_property": ["HSE06 single point with band energies (8 atoms, 48 k-points, bands at 3 k-points): 32 s on 32 vCPUs (Intel Xeon).", "HSE06 single point with band energies (8 atoms, 12 k-points, bands at 1 k-point): 16 s on 16 vCPUs (Intel Xeon).", "HSE06+SOC single point with band energies (8 atoms, 12 k-points, bands at 1 k-point): 52 s on 16 vCPUs (AMD EPYC).", "Together these used 35 vCPU-minutes."]}}